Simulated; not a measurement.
{"formula": "C8H15Cl3HgN2", "space_group": "Cc", "property": "refractive index and optical absorption", "method": {"name": "r²SCAN+rVV10 by independent particles, moved to HSE06's gap, without excitons, local fields, phonons or spin–orbit coupling", "program": "dft", "known_error": "In our tests on 54 crystals with direct gaps over 1.2 eV, it missed the refractive index measured below the gap by 3% on average, while Abbe numbers were about a quarter too high, and absorption near the edge was often only half the measured."}, "notes": ["Local fields would lower the index and the absorption most for light polarised perpendicular to its chains. If p, d or f levels of Hg form a band edge, spin–orbit coupling mixes them, which can brighten a weak or forbidden transition, though not one that parity forbids, and can shrink the spread between polarisations.", "The onsets rest on HSE06's gap, which is too narrow in such halides, and leave out excitons, which lower a real edge and so take back part of that error. In our tests on five, that gap lay from 1.5 eV under the measured edge of absorption to 0.3 above it.", "The remaining notes are on the crystal's structure and ground state.", "The gap in r²SCAN+rVV10 is typically 20 to 30% too narrow, by our tests."], "structure": {"cell": {"a": 17.136, "b": 10.493, "c": 7.277, "beta": 104.73}, "sites": [["N", "4a", 0, 0.1477, 0], ["N", "4a", 0.1088, 0.1974, 0.9182], ["H", "4a", 0.0281, 0.3442, 0.9625], ["H", "4a", 0.0127, 0.0553, 0.503], ["H", "4a", 0.0985, 0.3306, 0.585], ["H", "4a", 0.1546, 0.0094, 0.8989], ["H", "4a", 0.1546, 0.4136, 0.3115], ["H", "4a", 0.1709, 0.367, 0.9194], ["H", "4a", 0.1433, 0.179, 0.5883], ["H", "4a", 0.2411, 0.4255, 0.6453], ["H", "4a", 0.2286, 0.2275, 0.923], ["H", "4a", 0.185, 0.2541, 0.295], ["H", "4a", 0.256, 0.3773, 0.313], ["H", "4a", 0.2767, 0.2705, 0.6266], ["H", "4a", 0.389, 0.2625, 0.4692], ["H", "4a", 0.3902, 0.4296, 0.512], ["H", "4a", 0.4331, 0.3229, 0.7016], ["Hg", "4a", 0.3873, 0.0789, 0.0251], ["C", "4a", 0.0434, 0.2445, 0.9613], ["C", "4a", 0.0382, 0.0353, 0.9791], ["C", "4a", 0.1068, 0.0666, 0.9278], ["C", "4a", 0.1539, 0.2764, 0.6432], ["C", "4a", 0.1704, 0.2718, 0.8587], ["C", "4a", 0.2039, 0.346, 0.3621], ["C", "4a", 0.2242, 0.3328, 0.5775], ["C", "4a", 0.4231, 0.3408, 0.5498], ["Cl", "4a", 0.2858, 0.0449, 0.2888], ["Cl", "4a", 0.3932, 0.3107, 0.0518], ["Cl", "4a", 0.4896, 0.0469, 0.7706]], "relaxed_in": "r²SCAN+rVV10", "starting_structure": "a measured one from the Crystallography Open Database"}, "values": {"refractive_index_at_long_wavelengths": 1.71, "electronic_permittivity": 2.93, "refractive_index_at_589_nm": 1.74, "refractive_index_at_589_nm_by_polarisation": {"at 26° from c": 1.68, "at 11° from a": 1.76, "along b": 1.78}, "birefringence_at_long_wavelengths": 0.092, "birefringence_at_589_nm": 0.099, "abbe_number": 31, "onset_of_direct_absorption_at_1_per_μm_eV": 4.49, "onset_above_band_gap_eV": 0.02, "onset_of_direct_absorption_at_10_per_μm_eV": 4.85, "direct_absorption_at_589_nm_per_μm": 0, "efficiency_of_an_ideal_solar_cell_0.5_μm_thick_by_direct_absorption_percent": 0.0}, "ground_state": {"method": "r²SCAN+rVV10", "program": "dft", "energy_above_hull_meV_per_atom": 156, "magnetic_order": "none"}, "notes_on_the_results": {"notes": ["Every transition is moved up by 0.86 eV, which makes the least direct gap 4.47 eV, as in HSE06. That is also its band gap, to within 0.02 eV.", "The transition across r²SCAN+rVV10's least direct gap, at Γ, is weak: its Kane energy 2|p|²/m is 0.19 eV, as a mean over polarisations. The first transition at that point whose mean Kane energy is 1 eV or more lies 0.36 eV higher.", "Some polarisation reaches 1 per μm at 4.47 eV, and at 4.74 eV all of them do, a spread of 0.28 eV. The first polarisation lies at 31° from a and the last along b, 90° apart.", "Up to 11 eV, the mean ε₂, smoothed by 0.1 eV, has 5 peaks, of which the lowest in energy and the most prominent are 1.6 at 5.1 eV, 2.4 at 6.4 eV, 2.0 at 7.1 eV and 2.9 at 10.2 eV.", "The remaining notes are on the crystal's structure and ground state.", "Its volume ends 5% smaller than in the measured structure from which it began. The calculation leaves out thermal and zero-point expansion."]}, "run_times": {"this_property": ["HSE06 single point with band energies (58 atoms, 9 k-points, bands at 5 k-points): 60 s on 16 vCPUs (Intel Xeon).", "r²SCAN+rVV10 single point with independent-particle optics (58 atoms, 32 k-points, 16-point k-mesh for the optics, 246 bands, k·p interpolation between the k-points): 47 s on 16 vCPUs (Intel Xeon).", "r²SCAN+rVV10 single point with independent-particle optics (58 atoms, 32 k-points, 1 k-point for the optics, 91 empty bands): 53 s on 16 vCPUs (Intel Xeon).", "Together these used 43 vCPU-minutes."]}}